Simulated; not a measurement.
{"material": "amorphous Nb₄₇Ti₃₈Si₁₅ oxide", "family": "optical oxide films and glasses", "design": {"base": "Nb", "second": "Ti", "second_percent": 38, "third": "Si", "third_percent": 15, "fourth": null, "fourth_percent": 0}, "nominal_atomic_percent": {"Nb": 14.53, "O": 69.09, "Si": 4.64, "Ti": 11.75}, "method": "One cell of this glass, which learned potentials quenched from the melt and DFT then relaxed. One cell's values scatter about the glass's. Springs kept the hot anions from pairing. So fast a quench leaves more disorder than a real glass has, and the composition may really crystallise or unmix. VASP then calculated the cells in r²SCAN+rVV10 at one k-point, without spin. A cell counts as relaxed if no force is over 0.15 eV/Å. A learned potential proposes how the ions follow a strain or a field, and directions in which it slides are pinned. That can leave one cell's modulus a fifth too high. The moduli are Voigt's averages, an upper bound. Neighbours are counted within 1.32 times the cation's usual distance to its three nearest anions, and their means are over the cations. The mean bond length averages each kind of bond's median. The formation energy is from the elements' crystals and molecules, whose runs had their own cutoff and k-meshes, with no correction. The electrons' responses are plain r²SCAN's. The spectrum is of independent electrons on a finer mesh, with the empty bands raised by HSE06's shift. Tauc's line is fitted where α is 30,000 to 200,000 per cm, and no gap is given where it ends well below the cells' lowest transitions. The index is at 633 nm, from ε∞ in a finite field, with that spectrum's dispersion.", "check_against_measurements": {"summary": "Against measurements on dense films and bulk glasses of oxides and oxynitrides, this method's mean error, and its root-mean-square error in a change, were: density 1% low and 5% (45 cases); Young's modulus 18% low and 21% (29 cases); index 1% high and 3% (34 cases); dielectric constant κ 3% low and 37% (76 cases); Tauc gap 13% low and 23% (31 cases, and 1 with no value). Over amorphous materials of all sorts, they were 1% high and 2% for 50 bond lengths, and 1% high and 13% for 53 coordination numbers. No formation energy or thermal conductivity was compared.", "properties": {"density": {"bar": "met", "least_change_taken_as_resolved": "12%"}, "Young's modulus": {"bar": "missed, with an error in a change of 21% (23% among films), against a bar of 11% and 64% for predicting no change", "least_change_taken_as_resolved": "26%"}, "refractive index": {"bar": "missed, with an error in a change of 4.1% among films, against a bar of 3.5% and 19% for predicting no change", "least_change_taken_as_resolved": "7%"}, "dielectric constant κ": {"bar": "missed, with an error in a change of 37% (45% among films), against a bar of 15% and 90% for predicting no change", "least_change_taken_as_resolved": "57%"}, "Tauc gap": {"bar": "missed, with an error in a change of 23%, against a bar of 9% and 39% for predicting no change", "least_change_taken_as_resolved": "26%"}, "mean bond length": {"bar": "missed, with an error in a change of 2.7% among films, against a bar of 2% and 22% for predicting no change", "least_change_taken_as_resolved": "4%"}, "mean coordination number": {"bar": "missed, with an error in a change of 13% (15% among films), against a bar of 10% and 69% for predicting no change", "least_change_taken_as_resolved": "17%"}}}, "atoms_in_the_cell": {"Nb": 14, "O": 69, "Si": 5, "Ti": 12}, "density_g_per_cm3": 3.72, "youngs_modulus_gpa": 76.325, "mean_coordination": 4.968, "mean_bond_length_angstrom": 1.869, "formation_energy_ev_per_atom": -3.01, "static_dielectric_constant": 17.207, "refractive_index": 2.087, "tauc_gap_ev": 4.344, "bulk_modulus_gpa": 58.44, "shear_modulus_gpa": 29.76, "electronic_dielectric_constant": 4.143, "hse06_gap_between_levels_at_gamma_ev": 4.424, "failures": [], "structure_from_the_learned_potential": {"cubic_cell_side_angstrom": 11.156, "positions_angstrom": {"Nb": [[8.914, 7.377, 8.75], [5.556, 9.138, 5.877], [6.304, 9.611, 9.294], [2.542, 3.989, 8.438], [2.883, 6.384, 10.421], [10.551, 1.574, 6.035], [9.612, 1.52, 9.57], [7.669, 2.915, 6.566], [7.82, 2.97, 1.136], [0.866, 7.533, 2.098], [5.838, 7.488, 1.266], [1.21, 8.808, 8.265], [0.242, 4.15, 3.564], [5.385, 2.082, 9.623]], "O": [[10.792, 11.03, 4.912], [10.767, 2.332, 4.198], [10.784, 2.796, 10.237], [9.942, 6.968, 2.09], [9.001, 6.878, 4.955], [4.669, 4.478, 4.383], [4.552, 6.577, 11.113], [5.252, 9.116, 7.81], [7.507, 7.249, 7.568], [2.903, 3.872, 6.601], [5.412, 7.073, 5.857], [1.981, 3.457, 4.159], [6.442, 3.014, 10.739], [8.03, 9.266, 8.922], [10.917, 1.09, 7.828], [6.495, 3.642, 2.328], [1.608, 7.462, 6.99], [0.326, 5.211, 5.704], [0.58, 8.458, 4.628], [4.09, 1.998, 5.275], [0.436, 3.846, 1.759], [7.464, 6.629, 1.458], [2.096, 10.565, 4.151], [2.01, 2.202, 8.907], [6.193, 8.961, 2.393], [8.385, 10.798, 3.51], [4.699, 6.765, 2.533], [9.849, 3.478, 6.607], [10.506, 11.129, 1.788], [10.705, 5.711, 10.698], [6.29, 0.792, 1.689], [9.488, 8.083, 10.73], [8.83, 2.069, 2.416], [0.324, 8.897, 0.991], [8.827, 4.421, 0.801], [4.283, 9.124, 4.414], [8.332, 2.251, 8.382], [9.861, 6.03, 7.716], [10.599, 8.537, 8.41], [8.248, 9.991, 0.815], [2.116, 7.963, 9.76], [5.798, 8.786, 10.883], [0.66, 4.405, 8.166], [7.211, 8.784, 5.416], [5.933, 2.141, 7.368], [4.178, 1.361, 10.865], [6.216, 0.283, 9.389], [3.213, 5.798, 8.68], [4.159, 2.236, 2.614], [1.353, 10.104, 6.651], [9.53, 4.636, 3.596], [5.611, 11.083, 5.874], [8.112, 6.205, 9.941], [1.549, 1.715, 6.104], [3.759, 0.752, 7.587], [3.788, 10.563, 2.144], [10.205, 10.903, 10.046], [2.114, 4.478, 10.503], [7.454, 4.738, 6.478], [0.809, 6.035, 3.465], [6.861, 6.065, 4.04], [8.753, 1.318, 5.917], [4.342, 3.453, 8.981], [8.501, 1.578, 11.018], [2.994, 6.548, 4.835], [1.72, 6.451, 0.912], [1.763, 10.493, 9.057], [6.754, 2.571, 4.938], [2.437, 8.413, 2.674]], "Si": [[2.62, 2.764, 5.449], [4.869, 1.2, 6.511], [3.192, 9.678, 3.345], [10.701, 4.817, 7.082], [0.897, 9.993, 5.087]], "Ti": [[9.17, 6.43, 0.337], [8.636, 6.18, 3.35], [7.248, 10.442, 2.19], [9.819, 0.737, 3.196], [1.323, 6.804, 5.294], [1.887, 0.719, 7.923], [10.018, 9.89, 0.354], [4.729, 6.259, 4.312], [0.378, 4.217, 11.096], [4.488, 0.942, 1.485], [5.458, 3.055, 3.697], [7.378, 6.618, 5.819]]}}, "structure_relaxed_by_dft": {"cubic_cell_side_angstrom": 11.167, "positions_angstrom": {"Nb": [[8.93, 7.387, 8.754], [5.594, 9.145, 5.875], [6.315, 9.632, 9.313], [2.564, 4.01, 8.452], [2.871, 6.39, 10.458], [10.563, 1.581, 6.045], [9.61, 1.506, 9.584], [7.664, 2.878, 6.568], [7.818, 2.982, 1.152], [0.872, 7.55, 2.134], [5.85, 7.505, 1.267], [1.199, 8.819, 8.279], [0.233, 4.146, 3.561], [5.428, 2.095, 9.639]], "O": [[10.82, 11.047, 4.905], [10.781, 2.334, 4.191], [10.791, 2.789, 10.221], [9.937, 6.97, 2.087], [9.022, 6.856, 4.977], [4.668, 4.511, 4.397], [4.543, 6.6, 11.144], [5.289, 9.132, 7.817], [7.532, 7.279, 7.55], [2.902, 3.896, 6.61], [5.441, 7.067, 5.888], [1.983, 3.484, 4.158], [6.458, 3.051, 10.769], [8.039, 9.26, 8.962], [10.926, 1.073, 7.829], [6.494, 3.678, 2.339], [1.592, 7.469, 6.996], [0.327, 5.198, 5.704], [0.589, 8.47, 4.61], [4.079, 2.02, 5.277], [0.422, 3.831, 1.756], [7.475, 6.641, 1.457], [2.133, 10.564, 4.172], [2.012, 2.206, 8.934], [6.221, 8.977, 2.394], [8.401, 10.778, 3.497], [4.716, 6.785, 2.544], [9.879, 3.462, 6.621], [10.508, 0.009, 1.767], [10.717, 5.691, 10.724], [6.302, 0.82, 1.695], [9.535, 8.079, 10.739], [8.808, 2.069, 2.445], [0.295, 8.921, 1.054], [8.832, 4.429, 0.809], [4.312, 9.075, 4.408], [8.322, 2.227, 8.379], [9.86, 6.011, 7.727], [10.599, 8.549, 8.408], [8.234, 10.012, 0.768], [2.064, 7.945, 9.773], [5.792, 8.809, 10.901], [0.677, 4.419, 8.183], [7.235, 8.809, 5.377], [5.93, 2.117, 7.357], [4.215, 1.37, 10.872], [6.247, 0.303, 9.393], [3.221, 5.808, 8.704], [4.162, 2.259, 2.618], [1.343, 10.11, 6.659], [9.532, 4.63, 3.605], [5.597, 11.089, 5.838], [8.114, 6.231, 9.953], [1.53, 1.748, 6.113], [3.733, 0.733, 7.559], [3.843, 10.581, 2.173], [10.213, 10.904, 10.048], [2.125, 4.483, 10.523], [7.46, 4.714, 6.484], [0.793, 6.04, 3.461], [6.871, 6.074, 4.046], [8.759, 1.314, 5.886], [4.355, 3.43, 8.965], [8.517, 1.597, 11.037], [2.988, 6.561, 4.848], [1.708, 6.474, 0.918], [1.753, 10.504, 9.075], [6.742, 2.568, 4.935], [2.458, 8.428, 2.664]], "Si": [[2.615, 2.791, 5.454], [4.854, 1.188, 6.496], [3.225, 9.675, 3.356], [10.721, 4.813, 7.095], [0.909, 10.005, 5.088]], "Ti": [[9.174, 6.43, 0.348], [8.649, 6.188, 3.369], [7.257, 10.46, 2.172], [9.821, 0.732, 3.19], [1.315, 6.805, 5.308], [1.875, 0.734, 7.951], [10.012, 9.89, 0.345], [4.733, 6.298, 4.327], [0.38, 4.196, 11.099], [4.496, 0.962, 1.49], [5.456, 3.09, 3.698], [7.385, 6.568, 5.844]]}}, "run_times": ["melt and quench on the learned potential PET-MAD-S 1.6 (with VASP's single points, to correct its pressure), 6 runs (97 to 104 atoms): 3,859 to 7,152 s each on 4 vCPUs (AMD EPYC, Intel Xeon).", "r²SCAN+rVV10 relaxation in VASP, 6 runs (97 to 104 atoms): 317 to 1,439 s each on 16 vCPUs (AMD EPYC, Intel Xeon).", "r²SCAN response to a field in VASP, 4 runs (97 to 104 atoms): 2,032 to 3,286 s each on 16 vCPUs (AMD EPYC, Intel Xeon).", "r²SCAN response to a field in VASP (again, by damped steps, as the Born charges had missed their sum rule) (100 atoms): 5,256 s on 16 vCPUs (AMD EPYC).", "r²SCAN+rVV10 force constants in VASP, 4 runs (97 to 104 atoms): 764 to 1,082 s each on 16 vCPUs (AMD EPYC, Intel Xeon).", "r²SCAN+rVV10 elastic constants in VASP, 5 runs (97 to 104 atoms): 953 to 1,919 s each on 16 vCPUs (AMD EPYC, Intel Xeon).", "HSE06 levels in VASP, 4 runs (97 to 104 atoms): 242 to 351 s each on 16 vCPUs (AMD EPYC).", "r²SCAN optical spectrum in VASP, 4 runs (97 to 104 atoms): 615 to 704 s each on 16 vCPUs (AMD EPYC, Intel Xeon).", "r²SCAN+rVV10 elastic constants in VASP, with no result: 2,168 s on 16 vCPUs (AMD EPYC)."]}